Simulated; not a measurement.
{"formula": "Ba3CaP2N6", "space_group": "P-3m1", "property": "lattice thermal conductivity", "of": {"temperature_K": 300}, "method": {"name": "harmonic phonons by finite displacements in r²SCAN", "program": "Our DFT code for the forces and phonopy 4.13 for the interpolation, with our own scripts for the force constants and sums", "known_error": "In our tests of r²SCAN, 11 of 136 crystals with a measured structure had an imaginary mode, and in 7 crystals whose lowest mode was at 20i to 73i cm⁻¹, VASP's lay within 9 cm⁻¹ of it."}, "structure": {"cell": {"a": 6.016, "c": 7.091}, "sites": [["Ba", "1a", 0, 0, 0], ["Ba", "2d", "1/3", "2/3", 0.2985], ["Ca", "1b", 0, 0, 0.5], ["P", "2d", "1/3", "2/3", 0.7315], ["N", "6i", 0.182, 0.818, 0.7205]], "relaxed_in": "r²SCAN", "starting_structure": "a calculated one from the Alexandria database"}, "values": {"conductivity_W_per_m_K": null}, "ground_state": {"method": "r²SCAN", "program": "our DFT code", "energy_above_hull_meV_per_atom": 61, "magnetic_order": "none"}, "notes_on_the_results": {"notes": ["No conductivity was calculated, since the Boltzmann equation needs every phonon to be real.", "There are imaginary modes at 2 of the 4 wavevectors that were calculated. The lowest calculated mode is 64i cm⁻¹ at M. It has 50% of its kinetic energy on N, 38% on Ba and 10% on Ca, and moves the atoms mostly along c. N moves furthest. So the crystal would distort at 0 K, unless zero-point motion prevents it. Heat can make such a structure stable, which harmonic phonons can't show.", "The remaining notes are on the crystal's structure and ground state.", "At its size, the gap in r²SCAN is typically 20 to 40% too narrow, by our tests, and can be under half the real one."]}, "run_times": {"this_property": ["Our DFT code, r²SCAN single point (12 atoms, 288 k-points): 16 s on 4 vCPUs (AMD EPYC).", "Our DFT code, r²SCAN single point, 41 runs: from 12 s (12 atoms, 288 k-points) to 69 s (24 atoms, 144 k-points) on 16 vCPUs, summing to 20 min.", "Our DFT code, r²SCAN DFPT permittivity and Born charges with their ground state (12 atoms, 5×5×5 k-mesh, further k-points of its own for the field's response): 23 s on 16 vCPUs (AMD EPYC).", "phonopy, phonon spectrum and thermal properties from given force constants (12 atoms): 3 s on 4 vCPUs (AMD EPYC).", "phonopy, phonon density of states from given force constants (12 atoms): 2 s on 4 vCPUs (AMD EPYC).", "Together these used 5.4 vCPU-hours."]}}